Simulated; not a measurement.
{"formula": "Gd3NbO7", "space_group": "C222_1", "property": "dielectric response", "method": {"name": "PBEsol perturbation theory, at 0 K, in its magnetic order", "program": "dft", "known_error": "In our tests of PBEsol on magnetic insulators, nearly all with a U, the electronic permittivity was typically 17% above the measured one (17 crystals, whose mean errors ran from 5 to 40%), and the static one typically 15% off, mostly too high, and at worst by about 43% (19, many measured at room temperature)."}, "notes": ["The indices and the reflectance, at normal incidence, hold well below the gap and above the vibrations, and the polarisability is by Clausius and Mossotti's relation. A single permittivity is a mean over directions, and the single index and the reflectance follow from the mean electronic permittivity. The principal indices are listed lowest first, and the birefringence is their spread.", "Tensors have x along a and y in the plane of a and b, and a Born tensor is that of the atom at its site's listed position, with a row for each direction of the field. An element's sites are numbered in the structure's order.", "The listed frequencies are harmonic, at Γ and transverse, with each degenerate set given once. Stability away from Γ wasn't calculated.", "The static permittivity is for a cell that keeps its shape, so it leaves out any part from a piezoelectric strain.", "The remaining notes are on the crystal's structure and ground state.", "In a wide-gap oxide of Ti, V, Nb, Ta, Mo or W, the gap in r²SCAN is typically 0 to 15% below the measured edge of absorption, by our tests.", "r²SCAN can choose the wrong magnetic order, or give one to a crystal that really has none."], "caution": "The crystal's structure or ground state is in some doubt; see the notes after the results.", "structure": {"cell": {"a": 7.601, "b": 10.618, "c": 7.522}, "sites": [["Gd", "4a", 0.0349, 0, 0], ["Gd", "8c", 0.2324, 0.2685, 0.7593], ["Nb", "4a", 0.5024, 0, 0], ["O", "4b", 0, 0.1288, 0.25], ["O", "4b", 0, 0.5653, 0.25], ["O", "4b", 0, 0.8612, 0.25], ["O", "8c", 0.1762, 0.3729, 0.0439], ["O", "8c", 0.204, 0.3778, 0.4771]], "relaxed_in": "r²SCAN", "starting_structure": "a calculated one from the Materials Project"}, "values": {"static_permittivity": 30.4, "electronic_permittivity": 5.17, "ionic_permittivity": 25.3, "refractive_index": 2.27, "principal_refractive_indices": [2.239, 2.285, 2.294], "birefringence": 0.055, "reflectance_below_the_gap": 0.151, "electronic_polarisability_Å3_per_formula_unit": 20.6, "static_permittivity_tensor": [[27.3, 0, 0], [0, 27.6, 0], [0, 0, 36.5]], "electronic_permittivity_tensor": [[5.22, 0, 0], [0, 5.26, 0], [0, 0, 5.01]], "born_charges_e": [{"site": "Gd1", "mean": 3.93, "tensor": [[3.85, 0, 0], [0, 3.63, -0.01], [0, 0.03, 4.31]]}, {"site": "Gd2", "mean": 4.17, "tensor": [[4.06, -0.07, -0.28], [0.18, 4.57, -0.02], [-0.11, -0.11, 3.89]]}, {"site": "Nb", "mean": 7.08, "tensor": [[7.3, 0, 0], [0, 6.99, 0.48], [0, 1.32, 6.96]]}, {"site": "O1", "mean": -2.7, "tensor": [[-2.99, 0, 0.19], [0, -2.53, 0], [0.21, 0, -2.58]]}, {"site": "O2", "mean": -2.92, "tensor": [[-1.67, 0, 0.04], [0, -2.15, 0], [0.04, 0, -4.94]]}, {"site": "O3", "mean": -2.75, "tensor": [[-3.0, 0, 0.27], [0, -2.89, 0], [0.19, 0, -2.35]]}, {"site": "O4", "mean": -2.71, "tensor": [[-2.7, 1.54, -0.33], [1.48, -3.14, 0.33], [-0.38, 0.42, -2.29]]}, {"site": "O5", "mean": -2.78, "tensor": [[-3.11, 0.91, 0.11], [0.88, -2.95, -0.13], [0.31, -0.36, -2.3]]}], "infrared_active_frequencies_cm-1": [69, 82, 85, 85, 96, 114, 118, 120, 126, 137, 158, 166, 171, 176, 185, 203, 214, 225, 239, 240, 246, 270, 278, 282, 285, 287, 307, 337, 339, 343, 355, 371, 373, 375, 394, 410, 425, 443, 453, 460, 483, 488, 539, 572, 614, 621, 628, 671, 829], "permittivity_that_each_adds": [0.01, 0.07, 0.0, 2.62, 0.44, 1.33, 1.64, 0.18, 0.31, 0.29, 0.72, 0.69, 0.02, 1.64, 0.01, 1.55, 0.16, 4.2, 0.13, 1.2, 0.01, 0.66, 2.41, 0.01, 0.03, 0.03, 0.41, 2.35, 0.08, 0.14, 0.0, 0.01, 0.05, 0.01, 0.73, 0.03, 0.13, 0.11, 0.05, 0.17, 0.14, 0.01, 0.03, 0.07, 0.15, 0.2, 0.09, 0.0, 0.0], "other_optical_frequencies_cm-1": [77, 95, 129, 168, 176, 260, 292, 306, 316, 403, 416, 512, 524, 747], "highest_polar_longitudinal_frequency_cm-1": 831}, "ground_state": {"method": "r²SCAN", "program": "dft", "energy_above_hull_meV_per_atom": 0, "magnetic_order": "antiferromagnetic", "kind_of_order_is_decided_in_this_method": false}, "notes_on_the_results": {"notes": ["Perturbation theory here doesn't take r²SCAN with spin, so the crystal was relaxed again in PBEsol. These results are for that crystal, and the structure that is given is the one from which it began. The new cell is 2.0% smaller, and its gap on the k-mesh is 2.73 eV.", "Of the 25.3 that the ions add to the mean permittivity, 4.20 comes from the vibration at 225 cm⁻¹ (kinetic energy 82% O and 13% Gd), 2.62 from that at 85 cm⁻¹ (62% Nb, 23% Gd and 15% O) and 2.41 from that at 278 cm⁻¹ (87% O and 11% Gd). The polar vibrations' mean frequency, weighted by what each adds and taken over inverse squares, is 158 cm⁻¹.", "The lowest optical vibration's kinetic energy is 72% Gd and 24% O, and the highest one's 100% O.", "The remaining notes are on the crystal's structure and ground state.", "The magnetic order is undecided, since the lowest states are too close to rank with confidence.", "The gap depends on the order: in r²SCAN and on the same k-points, another state, with a net moment of 7.0 μB per formula unit, has a gap that is 0.16 eV narrower."]}, "run_times": {"this_property": ["PBEsol single point (22 atoms, 36 k-points, spin-polarised): 40 s on 4 vCPUs (AMD EPYC).", "PBEsol single point (22 atoms, 128 k-points, spin-polarised): 31 s on 16 vCPUs (AMD EPYC).", "PBEsol relaxation (22 atoms, 36 k-points, spin-polarised, 7 steps): 58 s on 16 vCPUs (AMD EPYC).", "PBEsol single point with band energies, 2 runs (22 atoms, 128 k-points, spin-polarised): 63 s (bands at 10 k-points) and 2.0 min (bands at 74 k-points) on 16 vCPUs.", "PBEsol DFPT Γ-point phonons, permittivity and Born charges with their ground state (22 atoms, 60 k-points, 160-point k-mesh for the field's response in a reduced basis, spin-polarised): 24 min on 16 vCPUs (AMD EPYC).", "Together these used 7.5 vCPU-hours."]}}